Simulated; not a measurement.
{"formula": "Mg2GeSe4", "space_group": "I-42m", "property": "spin–orbit splittings at the band edges", "method": {"name": "r²SCAN with spin–orbit coupling", "program": "dft", "known_error": "In our tests on 11 semiconductors with no atom heavier than tellurium, r²SCAN's split-off energies were typically 5% under the measured ones (in Carrier and Wei, arXiv:cond-mat/0403409), while its gaps are usually too narrow, and its spin splittings have had only one test against measurement (Sakano et al., arXiv:1205.3005)."}, "notes": ["The bands, and so the gap, were made self-consistent with spin–orbit coupling, with no atom moved.", "Coordinates of k are in the reciprocal axes of the conventional cell.", "The remaining notes are on the crystal's structure and ground state.", "The gap in r²SCAN+rVV10 is typically 20 to 30% too narrow, by our tests."], "caution": "Some of these results are doubtful; see the notes after them.", "structure": {"cell": {"a": 6.433, "c": 8.882}, "sites": [["Mg", "4c", 0, 0.5, 0], ["Ge", "2a", 0, 0, 0], ["Se", "8i", 0.2207, 0.2207, 0.1411]], "relaxed_in": "r²SCAN+rVV10", "starting_structure": "a calculated one from the Alexandria database"}, "values": {"r²SCAN_gap_without_the_coupling_eV": 2.09, "r²SCAN_gap_with_the_coupling_eV": 2.05, "valence_top_at": "Γ", "conduction_bottom_at": "zone-boundary point k = (0, 0, 1)", "valence_spin_splitting_meV": 0, "valence_spin_splitting_coefficient_α_eV_Å": 0.1, "conduction_spin_splitting_meV": 0, "conduction_spin_splitting_coefficient_α_eV_Å": "under 0.05"}, "measured": ["Measured on Mg2GeSe4 (orthorhombic, Pnma): band gap 2.02 eV (single crystal)."], "ground_state": {"method": "r²SCAN+rVV10", "program": "dft", "energy_above_hull_meV_per_atom": 88, "magnetic_order": "none"}, "notes_on_the_results": {"notes": ["Without the coupling, the valence edge at Γ has three levels within 523 meV. With it, the second pair of levels there lies 441 meV lower than the first, and the third 755 meV lower. The closest fit to one threefold level has a split-off energy of 397 meV. That doesn't count as a value, since levels so far apart may be unrelated, and fit by chance.", "Without the coupling, the conduction edge isn't a threefold level that lies clear of the other bands, so it gets no split-off energy.", "Spins at the valence edge: the band's two branches lie within 1 meV of each other. Near Γ they part by 2αk, with a linear coefficient α of 0.10 eV Å across [0 0 1] and next to nothing along it. The spins turn the opposite way to k as k goes round the point, in Dresselhaus's pattern. Their component along any one axis makes up at most 50% of their squared length, with each direction of k weighted by its splitting squared. Rashba's pattern makes up 0% of the spins' squared length, with the same weights.", "Spins at the conduction edge: the band's two branches lie within 1 meV of each other. Near the zone-boundary point k = (0, 0, 1) they have no splitting that is linear in k, or one with a coefficient under 0.05 eV Å.", "The remaining notes are on the crystal's structure and ground state.", "The crystal lies 88 meV per atom above another structure of this formula, one from the Materials Project in space group Pnma."]}, "run_times": {"this_property": ["r²SCAN single point, 2 runs (7 atoms): 14 s (192 k-points) and 15 s (75 k-points) on 4 vCPUs.", "r²SCAN single point with band energies, 2 runs (7 atoms, 75 k-points): 8 s (bands at 13 k-points) and 22 s (bands at 59 k-points) on 4 vCPUs.", "r²SCAN+SOC single point with band energies (7 atoms, 75 k-points, with a search for the band edges over many further k-points): 29 s on 16 vCPUs (Intel Xeon).", "Together these used 12 vCPU-minutes."]}}